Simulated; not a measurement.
{"formula": "NaMnPuBr6", "space_group": "P-31c", "property": "effective masses", "method": {"name": "r²SCAN+U+rVV10 without spin–orbit coupling or phonons, as the bare bands' conductivity masses, averaged over each edge's carriers at 300 K", "program": "The DFT code and BoltzTraP2 26.3.1"}, "notes": ["A carrier's mass is the harmonic mean over directions.", "The distance to the next band is the least at one k-point, among the states within 0.1 eV of the edge.", "The masses are averaged over magnetic domains.", "A density-of-states mass is that of one band with both spins which would hold as many carriers.", "The moments are held in their order, which a real crystal may have lost at 300 K. Another order, even of nearly the same energy, can halve or double a heavy mass.", "Values are capped at 50 mₑ. A heavier mass is only rough, and the interpolation's noise can make it far too light.", "These masses can depend strongly on the U, and with the same U two codes differed by a quarter in one of our tests. Real carriers in such a crystal may hop as small polarons, which are left out.", "In reality an actinide's 5f bands are much changed by spin–orbit coupling and by correlation, which are left out, so the figures for any edge that is made of them are only a rough guide.", "The remaining notes are on the crystal's structure and ground state.", "A partly filled 5f shell has several states in r²SCAN, and a calculation can end in one that is up to 0.1 eV per atom above the lowest, with another gap and another ranking of the magnetic orders.", "r²SCAN puts the filled 5f levels of plutonium too high and the empty ones too low, so the real gap may be much wider than r²SCAN's, as it was by 1.5 to 2 eV in our tests of three dioxides.", "With spin–orbit coupling a gap in r²SCAN+U+rVV10 is usually too narrow, so it needn't be nearer the real one than the gap without.", "r²SCAN+U+rVV10 can choose the wrong magnetic order, or give one to a crystal that really has none."], "caution": "Some of these results are doubtful; see the notes after them.", "values": {"electron_mass_mₑ": "over 50", "electron_masses_by_direction_mₑ": {"in the ab plane": "over 50", "along c": "over 50"}, "electron_density_of_states_mass_mₑ": 17, "effective_density_of_conduction_states_at_300_K_per_cm3": 1.7e+21, "conduction_bottom_at": "L", "distance_to_the_next_conduction_band_of_its_spin_eV": 0.0, "distance_to_the_conduction_bottom_of_the_other_spin_eV": 0.01, "hole_mass_mₑ": "over 50", "hole_masses_by_direction_mₑ": {"in the ab plane": "over 50", "along c": "over 50"}, "hole_density_of_states_mass_mₑ": 17, "effective_density_of_valence_states_at_300_K_per_cm3": 1.7e+21, "valence_top_at": "M", "distance_to_the_next_valence_band_of_its_spin_eV": 0.06, "distance_to_the_valence_top_of_the_other_spin_eV": 0.05}, "structure": {"cell": {"a": 7.054, "c": 12.806}, "sites": [["Na", "2b", 0, 0, 0], ["Mn", "2c", "1/3", "2/3", 0.25], ["Pu", "2d", "2/3", "1/3", 0.25], ["Br", "12i", 0.0195, 0.3584, 0.1275]], "relaxed_in": "r²SCAN+U+rVV10 (U = 1.7 eV on Mn)", "starting_structure": "a calculated one from the Alexandria database"}, "ground_state": {"method": "r²SCAN+U+rVV10", "program": "dft", "energy_above_hull_meV_per_atom": 29, "magnetic_order": "ferrimagnetic"}, "notes_on_the_results": {"notes": ["Electrons, whose edge lies at L: 71 mₑ in the ab plane and 2400 along c, with a harmonic mean of 110. Their density-of-states mass, that of one band with both spins which would hold as many carriers as all their valleys do, is 16.6 mₑ. At the edge's own wavevector, the next band of its spin lies 0.12 eV higher. Among the states within 0.1 eV of the edge, that vertical distance falls to zero. The other spin's edge lies about 0.01 eV higher.", "Holes, whose edge lies at M: 740 mₑ in the ab plane and over 100000 along c, with a harmonic mean of 1100. Their density-of-states mass, that of one band with both spins which would hold as many carriers as all their valleys do, is 16.8 mₑ. At the edge's own wavevector, the next band of its spin lies 0.23 eV lower. Among the states within 0.1 eV of the edge, that vertical distance falls to about 0.06 eV. The other spin's edge lies about 0.05 eV lower.", "HSE06 puts the valence top at A, so the holes' masses may differ from these.", "The gap of these bands, 1.07 eV, is well under HSE06's, 3.36, so their edges may be other states than the real ones, or have other shapes.", "The remaining notes are on the crystal's structure and ground state.", "The ground state's moments on plutonium are the spins alone, without the orbital moments that spin–orbit coupling brings. The real moments on plutonium, and their order, may be quite different, or they may vanish.", "Its opposed Mn and Pu moments are equal, as in an antiferromagnet, and it counts as ferrimagnetic only because the cell that was calculated lacks the symmetry that relates their sites in the structure that is given.", "A distortion to a lower symmetry shifts atoms by up to 0.03 Å, which is averaged out in the structure that is given."], "on_the_method": {"known_error": "We have no test on magnets or on bands as narrow as its electrons' and holes', whose masses depend strongly on the functional and the U, and whose real carriers often hop as small polarons."}}, "run_times": {"this_property": ["r²SCAN+U+rVV10 single point with band energies, 4 runs (18 atoms, 75 k-points, spin-polarised): from 4.3 min (bands at 33 k-points) to 11 min (bands at 320 k-points) on 16 vCPUs (Intel Xeon), summing to 31 min.", "BoltzTraP2, band interpolation and Boltzmann transport (18 atoms, 10 bands, 33 irreducible k-points): 4 s on 4 vCPUs (AMD EPYC).", "Together these used 8.3 vCPU-hours."]}}